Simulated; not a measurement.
{"formula": "Tl2Cu3CrF12", "space_group": "C2/m", "property": "relaxed structure and formation energy", "method": {"name": "r²SCAN+U (U = 3 eV on Cu and 1 eV on Cr)", "program": "our DFT code", "known_error": "On oxides, oxysalts and halides of mono- and divalent Cu in our tests, each left out of the fit of its elements' energies, it missed measured formation enthalpies by 0.02 eV per atom on average. Its competing phases and elements may have used any of our builds. Put on one zero, their energies agreed within 0.13 meV per atom in nine of ten, but about one magnetic run in fifty ended in another state."}, "notes": ["A learned potential took the relaxation's first steps, and DFT finished it. No distortion of lower symmetry was looked for, except any that an order of spins or orbitals brings, so the crystal may be unstable against one.", "The values with spin–orbit coupling rest on a further run, with no atom moved and the spins started along c. All the others leave it out. In our tests on six compounds, our DFT code and VASP differed by 0.01 eV per atom on average in the coupling's effect on the formation energy.", "The hull is built from a list of measured and predicted phases of these elements, in the same method. Most of those were relaxed by a learned potential and then loosely by DFT, which in a few left the potential's cell as it was.", "The energies of the metals with a U, and of O₂, F₂ and Cl₂, each have a shift that is fitted to measured formation enthalpies.", "In our tests on fluorides of Cr and Co, the method favoured the metal's higher valence by about 0.2 eV per metal atom, which bears on the energy above the hull.", "A label such as Cu1 counts that element's sites, in the structure's order.", "The formation energy is relative to hcp Tl, Cu's fitted energy, Cr's fitted energy and F₂'s fitted energy.", "Our list of phases has no other structure of this formula, so none was compared.", "In our tests on five chlorides and bromides, the gap in r²SCAN with a U was up to 1.5 eV too narrow. We have tested no fluoride, whose gap may be several eV too narrow.", "r²SCAN+U can choose the wrong magnetic order, or give one to a crystal that really has none.", "Where Cu is beyond divalent, the gap and the moments can be false: r²SCAN with a U gave both to LaCuO₃, whose films are paramagnetic metals (Wang et al., arXiv:2504.07369, 2025).", "With a U, an order of the d orbitals can distort a crystal far more than it really does."], "caution": "Some of these results are doubtful; see the notes after them.", "structure": {"cell": {"a": 12.054, "b": 6.99, "c": 7.689, "beta": 122.58}, "sites": [["Tl", "4i", 0.3752, 0, 0.6859], ["Cu", "2a", 0, 0, 0], ["Cu", "4e", 0.25, 0.25, 0], ["Cr", "2c", 0, 0, 0.5], ["F", "4i", 0.0731, 0, 0.3395], ["F", "4i", 0.3257, 0, 0.0687], ["F", "8j", 0.117, 0.1837, 0.6595], ["F", "8j", 0.1264, 0.1989, 0.0756]], "relaxed_in": "r²SCAN+U (U = 3 eV on Cu and 1 eV on Cr)", "before_relaxation": {"source": "a calculated one from the Alexandria database", "space_group": "R-3m", "cell": {"a": 7.268, "c": 18.054}, "sites": [["Tl", "6c", 0, 0, 0.3878], ["Cu", "9d", 0.5, 0, 0.5], ["Cr", "3a", 0, 0, 0], ["F", "18h", 0.1298, 0.8702, 0.9421], ["F", "18h", 0.133, 0.867, 0.1899]]}}, "values": {"formation_energy_eV_per_atom": -2.145, "energy_above_hull_meV_per_atom": 47, "band_gap_eV": 1.0, "gap_is_direct": false, "least_direct_gap_eV": 1.08, "density_g_per_cm3": 5.35, "volume_Å3_per_atom": 15.16, "magnetic_order": "ferrimagnetic", "kind_of_order_is_decided_in_this_method": true, "net_moment_μB_per_formula_unit": 1.0, "formation_energy_with_spin_orbit_eV_per_atom": -2.121, "band_gap_with_spin_orbit_eV": 1.0, "dimensions_of_bonding": 3, "is_polar": false, "nearest_neighbours_Å": {"Cr–F": 1.81, "Cu–F": 1.9, "Tl–F": 2.8}, "neighbours": {"Tl": "7 F at 2.80 to 3.30 Å [6 more F at 3.50 to 3.58 Å]", "Cu1 and Cu2": "6 F (4 at 1.90 to 1.91 and 2 at 2.26 Å) [CuF₆ octahedron, uneven bonds, angles 82 to 98°]", "Cr": "6 F (4 at 1.81 and 2 at 1.86 Å) [CrF₆ octahedron]", "F1 and F3": "1 Cr at 1.81 to 1.86 Å, 1 Cu at 2.26 Å (Cr–F–Cu 137°) and 1 Tl at 3.15 to 3.27 Å", "F2": "2 Cu at 1.91 Å (132° apart) and 2 Tl at 3.04 and 3.30 Å", "F4": "2 Cu at 1.90 and 1.91 Å (132° apart) and 1 Tl at 2.80 Å"}, "shortest_distances_of_other_pairs_Å": {"Cu–Cu": 3.48, "Cu–Cr": 3.8, "Tl–Cu": 3.88, "Tl–Cr": 3.94}, "lowest_mixture_of_other_formulas": [{"formula": "TlCuCrF6", "space_group": "Pnma", "share_of_atoms": 0.5, "formation_energy_eV_per_atom": -2.453, "structure_is_by_analogy": true}, {"formula": "CuF2", "space_group": "P2_1/c", "share_of_atoms": 0.333, "formation_energy_eV_per_atom": -1.878, "structure_is_from": "the Materials Project"}, {"formula": "TlF2", "space_group": "C2/c", "share_of_atoms": 0.167, "formation_energy_eV_per_atom": -2.032, "structure_is_from": "OQMD"}], "energy_above_that_mixture_meV_per_atom": 47}, "notes_on_the_results": {"notes": ["The crystal's relaxation began in space group R-3m with 18 atoms in the primitive cell, and didn't keep that symmetry.", "Through its 7 F, Tl shares faces with 2 Cu and 1 Cr, an edge with 1 Tl, and corners with 5 Cu. Through its 6 F, Cu1 shares corners with 6 Tl, 4 Cu (Cu–F–Cu 132°) and 2 Cr. Through its 6 F, Cu2 shares faces with 2 Tl, and corners with 2 Tl, 4 Cu (Cu–F–Cu 132°) and 2 Cr. Through its 6 F, Cr shares faces with 2 Tl, and corners with 6 Cu.", "Occupations of the d shells' natural orbitals, out of 1 for each spin, with U = 1 eV on Cr and 3 eV on Cu: Cu2, majority 1.00 × 2, 0.99 × 3 and minority 1.00 × 2, 0.99, 0.98, 0.21; Cu1, majority 1.00 × 2, 0.99 × 3 and minority 1.00 × 2, 0.99 × 2, 0.21; Cr, majority 0.97 × 2, 0.37, 0.31, 0.28 and minority 0.29, 0.28, 0.18, 0.14 × 2.", "The electrons with a U may settle in several states, and this is the lowest that a search found in this cell. The orbitals with a U have less symmetry than the starting structure, and the atoms were free to follow.", "The band gap is indirect, from the zone-boundary point k = (0.5, 0.5, 0) to the zone-boundary point k = (0, 0, 0.5). Both edges of the gap belong to the majority spin. The least direct gap within one spin lies at the zone-boundary point k = (0.5, 0.5, 0). Here k is in the reciprocal axes of the conventional cell."]}, "run_times": {"relaxation_and_ground_state": ["The learned potential PET-OMat, first guess at the structure, which DFT may not use (18 atoms): 10 s on 4 vCPUs (AMD EPYC).", "Our DFT code, r²SCAN+U single point, 15 runs (18 atoms): from 14 s to 52 s (both of those: 24 k-points, spin-polarised, light settings) on 4 vCPUs (Intel Xeon), summing to 7.3 min.", "Our DFT code, r²SCAN+U single point, 12 runs (spin-polarised, light settings): from 12 s (18 atoms, 4×4×4 k-mesh) to 56 s (36 atoms, 32 k-points) on 16 vCPUs, summing to 5.5 min.", "Our DFT code, r²SCAN+U search for the lowest filling of the orbitals, 3 runs (18 atoms, spin-polarised, light settings): from 28 s (16 k-points) to 7.2 min (2×2×2 k-mesh) on 4 vCPUs, summing to 13 min.", "Our DFT code, r²SCAN+U relaxation, unconverged (18 atoms, 162 k-points, spin-polarised, 30 steps): 34 min on 16 vCPUs (Intel Xeon).", "Our DFT code, r²SCAN+U relaxation, 6 runs (spin-polarised): from 16 s (18 atoms, 36 k-points, 2 steps) to 4.3 min (36 atoms, 72 k-points, 8 steps) on 16 vCPUs (Intel Xeon), summing to 8.7 min.", "Our DFT code, r²SCAN+U single point (18 atoms, 24 k-points, spin-polarised, light settings): 40 s on 4 vCPUs (Intel Xeon).", "Our DFT code, r²SCAN+U single point with band energies, 4 runs (18 atoms, spin-polarised): from 9 s (24 k-points, bands at 15 k-points) to 34 s (144 k-points, bands at 25 k-points) on 16 vCPUs, summing to 90 s.", "Our DFT code, r²SCAN+U+SOC single point with band energies (18 atoms, 24 k-points, bands at 15 k-points): 18 s on 16 vCPUs (AMD EPYC).", "Together these used 15 vCPU-hours."]}}